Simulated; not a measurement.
{"formula": "LuPd3", "space_group": "Pm-3m", "property": "relaxed structure and ground state", "method": {"name": "AM05", "program": "VASP 6.6.1", "in_general": "The crystal is relaxed with density functional theory in VASP, a plane-wave PAW code, using AM05, a GGA functional, with spin. DFT starts from a learned potential's guess (PET-MAD or PET-OMat) where that lies near the starting structure, and from the starting structure too where the guess goes far. A few collinear magnetic orders are tried wherever a moment survives, and the relaxation keeps the starting symmetry unless such an order lowers it. All this is at 0 K, for perfectly ordered crystals, without zero-point energy, spin–orbit coupling, a Hubbard U or long-range dispersion forces. VASP gives the energies, forces and stresses, and our own optimiser moves the atoms and the cell, with the stress corrected for the finite cutoff."}, "values": {"volume_Å3_per_atom": 16.22, "density_g_per_cm3": 12.65, "formation_energy_eV_per_atom": -0.873, "band_gap_eV": 0.0, "magnetic_order": "none"}, "structure": {"cell": {"a": 4.018}, "sites": [["Lu", "1a", 0, 0, 0], ["Pd", "3c", 0, 0.5, 0.5]], "relaxed_in": "AM05", "starting_structure": "a measured one from the Crystallography Open Database", "before_relaxation": {"space_group": "Pm-3m", "cell": {"a": 4.029}, "sites": [["Lu", "1a", 0, 0, 0], ["Pd", "3c", 0, 0.5, 0.5]]}}, "measured": ["Measured at an unlisted temperature: a = 4.029 Å (Erdmann and Keller, Journal of Solid State Chemistry 7, 40, 1973; COD 1523562). The relaxed volume is 0.8% smaller."], "notes_on_the_results": {"notes": ["Relaxed LuPd₃: space group Pm-3m, 4 atoms in the primitive cell, 16.22 Å³ per atom, 12.65 g/cm³", "Neighbours: Lu has 12 Pd at 2.84 Å [cuboctahedron]. Pd has 4 Lu at 2.84 Å and 8 Pd at 2.84 Å [cuboctahedron].", "Formation energy: −0.873 eV per atom, from hcp Lu (space group P6_3/mmc) and fcc Pd (space group Fm-3m).", "Magnetism: no moments. No lower state came from starting with parallel spins.", "Band gap (AM05): none, so it is a metal. The density of states at the Fermi level, averaged over about 0.1 eV, is 0.66 per eV per atom."]}, "run_times": {"this_calculation": ["VASP, AM05 single point, 3 runs (4 atoms, light settings): from 16 s (500 k-points) to 29 s (500 k-points, spin-polarised) on 16 vCPUs, summing to 68 s.", "The learned potential PET-OMat, finite-difference Hessian to precondition DFT's relaxation, 2 runs (4 atoms): 8 to 10 s each on 4 vCPUs (AMD EPYC).", "VASP, AM05 relaxation, 2 runs (4 atoms, 3 steps): 67 s (500 k-points) and 87 s (13×13×13 k-mesh) on 16 vCPUs.", "VASP, AM05 single point with band energies (4 atoms, 686 k-points, bands at 100 k-points): 26 s on 16 vCPUs (Intel Xeon).", "Together these used 67 vCPU-minutes."]}}